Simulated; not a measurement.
{"film": "amorphous In₂O₃", "defect": "one H in an oxygen vacancy", "method": "Plane-wave PAW DFT in VASP 6.6.1, with the potentials In_d, Ga_d_GW, Zn, O and H, at 450 eV, in a periodic amorphous cell of about 72 metal atoms, made self-consistent at the one k-point (¼, ¼, ¼). Each run begins with a rough one in PBEsol, which in a charged cell gives a BRMIX warning, as it starts from neutral atoms. Every run is a single point at a structure that r²SCAN relaxed in our DFT code, in a cell that a learned potential had quenched. A defect's structure is a minimum from a search about one site. It needn't be the lowest there, nor its charge the stable one. The cell has one defect for about 100 O, and a uniform background cancels any charge. Its O are matched to the perfect film's by the least movement, which also names any vacant site, and a distance from the defect is from the nearest of that site and its H. r²SCAN and LAK are meta-GGAs, and HSE06 is a screened hybrid. A quadrupole coupling, as NMR sees it, is C_Q = eQV_zz/h, where V_zz is the largest principal value in size of the electric field gradient at the nucleus, with the atoms at rest and no spin. η is that tensor's asymmetry, from 0 to 1, and near 1 the sign of C_Q means little. Q is 2.85783 for ²H, −25.58 for ¹⁷O, 772 for ¹¹⁵In, 107 for ⁷¹Ga and 122 for ⁶⁷Zn, in mb (Pyykkö, Mol. Phys. 116, 1328, 2018), the last good to 8%. The cores are frozen, so their polarisation is left out. The atoms described are any H, any hydroxyl's O, the nearest metal to any H on metal and, where electrons are trapped, the nearby metal or pair of metals whose spheres gain most s electrons in r²SCAN. Beside an H, those must also match the metals that hold the electrons in our DFT code. If that leaves no O or no metal, the most changed one is added, which is that within 4 Å whose 1s level the defect moves most, up or down. In, Ga and Zn count as bonded to O within 2.65, 2.35 and 2.5 Å, and to H within 2.45, 2.2 and 2.25, and H to O within 1.3.", "film's_making": "The film is modelled by 7 cubic, periodic and stoichiometric cells of 180 atoms, with no surface and no hydrogen of their own. A learned potential cooled each from a melt, at 30 K/ps from 1,900 to 700 K, at no pressure. Most compositions were cooled more slowly, but those like this one then tend to crystallise. 5 more of this film's cells were dropped for beginning to crystallise. r²SCAN relaxed the cells to zero pressure, though a cube keeps a shear stress of about 1 GPa, and aged them: it put a vacancy (neutral, and +2) or a proton at each O, or a hydride beside each metal atom, relaxed, undid that and relaxed again, and kept any form that was over 0.04 eV lower with no O–O or metal–metal bond. A wider search can still find lower ones. A sputtered or ALD film isn't made so, and its structure may differ.", "known_errors": "Against PySCF's r²SCAN with all electrons in 11 small molecules, the gradients at In, Ga and Zn were on average 10 to 12% too small with the usual potentials, and 2 to 4% with semicore ones, which free the next s and p shells. With either they were about 4% too small at O, and 3% too large at H. In four cells of amorphous InGaZnO₄, semicore potentials raised In's by 10%, Ga's by 9% and Zn's by 4%. No value here is corrected for that. In five defects' cells with the usual potentials, a cutoff of 600 eV or four k-points moved an element's in r²SCAN by under 1% on average. No larger cell was tried, and no second code has repeated a film.", "lab_check": "Against seven measured couplings of Zn, Ga and O in crystalline oxides and hydroxides, r²SCAN's median miss was 20%, which misses our bar of 15%, LAK's 20% and HSE06's 18%. r²SCAN's were 20 to 26% too small at three Ga, 43% at the one Zn, and up to 17% too large at three O. With semicore potentials, which we tried afterwards, its median miss was 18%. We found none at In or H, or in a film.", "series": "Quadrupole couplings: single H atoms in oxygen vacancies in amorphous In₂O₃", "cell": {"name": "cell 4, site 148", "atoms_with_no_defect": "In72 O108", "side_Å": 13.44, "film's_density_g/cm³": 6.77}, "charge": "+1", "hydrogen_is": "H on metal", "metals_about_the_vacant_site_in_the_perfect_film": "In4", "atoms_within_4_Å_of_the_defect_or_described_below,_by_their_numbers_in_this_cell,_xyz_in_Å": "the vacant site: -0.28 -0.07 -0.20; H 179: 0.00 0.00 0.00; In 36: 1.08 -1.23 -0.97; In 23: -0.69 1.08 1.61; In 5: 0.04 1.80 -1.53; In 50: -2.29 -0.98 -1.41; O 164: -1.91 0.90 -2.07; O 146: 0.70 0.11 -2.69; O 108: -0.92 2.60 0.13; O 86: -2.69 0.66 1.08; O 79: -0.69 -2.44 -1.68; O 150: -0.27 -0.32 3.04; O 175: 0.99 -2.89 0.34; O 142: -2.50 -2.16 0.30; O 96: 1.94 2.36 -0.91; O 113: 1.13 2.08 2.16; O 155: 2.51 -0.70 1.88; O 87: 3.11 -0.53 -0.80; In 16: -3.41 1.89 -0.65; In 13: -0.95 -3.74 0.22; In 65: 1.81 0.45 3.45; In 38: 2.15 -2.71 1.99", "nuclei": [{"nucleus": "²H of atom 179", "is": "an H on metal", "neighbours_(and_how_many_O_each_metal_has)": "In at 1.91 Å (5 O), In at 2.06 Å (5 O), In at 2.36 Å (5 O); nearest O at 2.76 and 2.78 Å", "C_Q_MHz": {"r²SCAN": 0.05, "LAK": 0.052, "HSE06": 0.052}, "η": {"r²SCAN": 0.22, "LAK": 0.22, "HSE06": 0.22}}, {"nucleus": "¹⁷O of atom 164", "is": "the most changed O within 4 Å", "neighbours_(and_how_many_O_each_metal_has)": "In at 2.03 Å (5 O), In at 2.21 Å (5 O), In at 2.29 Å (6 O), In at 2.29 Å (6 O)", "from_the_defect_Å": 2.66, "in_the_perfect_film": "In at 2.07 Å (6 O), In at 2.24 Å (6 O), In at 2.25 Å (6 O), In at 2.28 Å (6 O)", "moved_from_there_Å": 0.16, "in_the_perfect_film_in_r²SCAN": {"C_Q_MHz": 3.41, "η": 0.42}, "C_Q_MHz": {"r²SCAN": 3.06, "LAK": 2.85, "HSE06": 3.24}, "η": {"r²SCAN": 0.49, "LAK": 0.49, "HSE06": 0.47}}, {"nucleus": "¹¹⁵In of atom 36", "is": "the nearest metal to an H on metal", "neighbours": "O at 2.12, 2.15, 2.18, 2.21 and 2.26 Å; H at 1.91 Å; nearest metal In at 3.23 Å", "from_the_defect_Å": 1.91, "in_the_perfect_film": "O at 2.05, 2.13, 2.13, 2.16, 2.29 and 2.31 Å; nearest metal In at 3.17 Å", "moved_from_there_Å": 0.1, "in_the_perfect_film_in_r²SCAN": {"C_Q_MHz": -173, "η": 0.87}, "C_Q_MHz": {"r²SCAN": 103, "LAK": 100, "HSE06": 107}, "η": {"r²SCAN": 0.14, "LAK": 0.15, "HSE06": 0.21}}], "other_atoms_within_4_Å": {"columns": "the atom (and its neighbours), its distance from the defect in Å, C_Q in MHz in the perfect film in r²SCAN, the same here in r²SCAN, LAK and HSE06, and η here in r²SCAN", "rows": ["In 23 (5 O and 1 H, was 6 O) 2.06 226 341 340 361 0.50", "In 5 (5 O and 1 H, was 6 O) 2.32 120 277 276 291 0.22", "In 50 (5 O, was 6 O) 2.52 -296 -279 -278 -296 0.29", "O 146 (In4) 2.68 2.93 3.08 2.84 3.33 0.40", "O 108 (In3, was In4) 2.76 -3.52 -3.71 3.49 -3.90 1.00", "O 86 (In4) 2.83 2.05 1.94 1.83 2.01 0.62", "O 79 (In4) 2.83 2.32 2.77 2.66 2.85 0.93", "O 150 (In3) 3.07 5.57 5.49 5.02 5.82 0.53", "O 175 (In3) 3.07 3.66 3.81 3.43 4.08 0.27", "O 142 (In4) 3.09 -2.35 -2.38 -2.35 -2.46 0.35", "O 96 (In3) 3.18 4.82 4.98 4.57 5.31 0.12", "O 113 (In4) 3.20 -1.98 -2.05 -1.91 -2.15 0.59", "O 155 (In3) 3.21 4.45 4.43 4.10 4.66 0.53", "O 87 (In4) 3.26 -2.87 -2.92 -2.77 -3.05 0.93", "In 16 (6 O) 3.72 -142 -130 -130 -138 0.45", "In 13 (6 O) 3.76 155 151 148 160 0.20", "In 65 (6 O) 3.92 -107 -136 -135 -143 0.53", "In 38 (4 O) 3.99 101 102 101 108 0.56"]}, "run_times": ["r²SCAN ground state, with core levels and field gradients, in VASP, 2 runs (180 atoms): 604 to 721 s each on 16 vCPUs (AMD EPYC, Intel Xeon).", "LAK ground state, with core levels and field gradients, in VASP (180 atoms): 905 s on 16 vCPUs (AMD EPYC).", "HSE06 ground state, with core levels and field gradients, in VASP (180 atoms): 1,692 s on 16 vCPUs (Intel Xeon)."]}